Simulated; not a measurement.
{"title": "SnH₄(g) → SnH₃* + H*, at the two atoms of one dimer (bare Si and bare Ge) on otherwise H-covered Si(001)-2×1", "sort": "dissociative adsorption", "process": "epitaxy on Si from the vapour, or its doping, pretreatment or contamination", "equation": "SnH₄(g) → SnH₃* + H*", "surface": "H-covered Si(001)-2×1: rows of dimers, eight to a cell. Each dangling bond bears H, except at the reacting site. The site is the two atoms of one dimer (Si and Ge), which are bare. What it costs to uncover a site isn't counted. In the equation, * marks a group on the surface.", "molecules": ["stannane"], "series": [{"series": "dissociative adsorption, as the reaction changes (crystal: Si; face: (001)-2×1; cover of the other sites: H; at the two atoms of one dimer (bare Si and bare Ge))", "what_changes": "the reaction", "here": "SnH₄(g) → SnH₃* + H*"}, {"series": "dissociative adsorption, as the site's atoms change (reaction: SnH₄(g) → SnH₃* + H*; crystal: Si; face: (001)-2×1; cover of the other sites: H; site: the two atoms of one dimer)", "what_changes": "the site's atoms", "here": "at the two atoms of one dimer (bare Si and bare Ge)"}, {"series": "dissociative adsorption, as the cover of the other sites changes (reaction: SnH₄(g) → SnH₃* + H*; crystal: Si; face: (001)-2×1; at the two atoms of one dimer (bare Si and bare Ge))", "what_changes": "the cover of the other sites", "here": "H"}], "method": {"slab": "The slab has 7 atomic layers, and was built at the bulk's r²SCAN+rVV10 lattice constants. Its lowest two layers are held, as is the underside's ending of H. The top's reconstruction and cover were chosen, and weren't tested against others. For this record DFT relaxed all but the 64 held atoms of the slab's 158 (GeSi₁₁₁H₄₆), in a periodic cell of 15.37 by 15.37 Å at 90° (2.36 nm²) that is 25 Å high.", "dft": "Plane-wave PAW DFT in our DFT code, with a cutoff of 510 eV (around which the plane waves fade out), the single k-point (0.25, 0.25), Gaussian smearing of 0.02 eV and a dipole correction. Each gas is one molecule in a box, at the same cutoff. Structures were converged on r²SCAN+rVV10's own forces, to 0.03 eV/Å unless a doubt says otherwise, by our optimiser, in which a learned potential only chooses the next point. Each energy is then a single point with a search for lower electronic states, magnetic ones included. The values in HSE06-D3(BJ), rev-vdW-DF2, RPBE and ωB97M-V are such single points on r²SCAN+rVV10's structures, and not those methods' own minima or saddles. RPBE has no dispersion term, so can put a state that dispersion binds, as it does a large adsorbed molecule, far too high.", "search": "Paths were searched with the potential PET-MAD (PET-MAD-S 1.6, learned from r²SCAN without spin), with D3(BJ) added. From 2 choices of reacting atoms it relaxed 96 poses with the bonds half made, tried to climb from 7 of them to saddles, and drove the bonds from 10 other starts, and found 11 paths, repeats included. The choices were of these sorts: SnH₃ goes to the Si atom and H to the Ge atom; SnH₃ goes to the Ge atom and H to the Si atom. 2 of the lowest paths were then tried in DFT. The record gives one that runs downhill from the gas if there is one, and otherwise the lowest, preferring those without side reactions. Each saddle has a negative curvature in DFT, and was followed down on both sides. A lower path, or another reaction altogether, may exist. Any barrier between the gas and the path's start wasn't searched for in DFT.", "clusters": "A value “on a cluster” is the slab's in ωB97M-V, plus the named method's less ωB97M-V's on H16GeSi8Sn, which is cut from each structure around the reacting atoms, with H on its 12 cut bonds. A gas is its own cluster. Those runs are our DFT code's, all-electron and scalar-relativistic, with the functionals in x2c-TZVPPall with added diffuse functions, and with no counterpoise correction. CCSD(T) is on restricted Hartree–Fock orbitals, with a frozen core and frozen natural orbitals, in x2c-TZVPPall, and MP2 adds the step to x2c-QZVPPall with diffuse functions, without extrapolating. Whatever the cluster leaves out, such as most of a molecule's binding by dispersion, stays the hybrid's. As a test of the cut, the change from r²SCAN+rVV10 to ωB97M-V in the reaction energy differs by 0.08 eV between cluster and slab, or 3% of that value.", "zero_point_terms": "They are harmonic, from the vibrations of 11 atoms at and around the reacting bonds, with all the others held. Each is for r²SCAN+rVV10's own states, and needn't suit a method whose value is between others.", "warnings": "The optimiser's points go through the program's interface for dynamics, which can warn of a trajectory's energy whenever the search jumps to an unrelated structure. A real change of electronic state at a given structure shows against its single point, and is then listed as a doubt."}, "known_errors": ["This sort of step missed our check against measurements. Against 3 measured activation energies of hydrides' and HCl's sticking on Si(001) and Ge(001), with zero-point terms added and the lowest of our mechanisms for each, r²SCAN+rVV10 was off by 0.33 eV on average (98% of their mean size), and too low in each. On the same structures the error was 0.26 eV (77%) in HSE06-D3(BJ), 0.21 eV (62%) in rev-vdW-DF2, 0.19 eV (57%) in RPBE. An apparent activation energy of sticking is only a rough measure of the saddle's energy from the gas.", "In 94 random steps of this kind, a second search with two to four times the tries found a path more than 0.1 eV lower, or one with no barrier, in 6, where barriers averaged 1.0 eV. Six slower ones hadn't ended, and neither search can find a mechanism that wasn't among its routes.", "On our structures, mostly of non-metals, VASP's single points repeated 133 of r²SCAN+rVV10's barriers to 0.008 eV on average (1% of their mean size), and 159 reaction energies to 0.012 eV (1%). A finer k-mesh moved such values by under 0.01 eV on average (under 1%), and by 0.17 eV at most.", "Energies are electronic ones, extrapolated to no smearing, with no zero-point, thermal or entropy terms and no spin–orbit coupling. They hold for this slab and coverage, and the slab's size wasn't varied for this case."], "reacting_bonds": {"site_and_mechanism": "SnH₃ goes to the Ge atom and H to the Si atom", "bonds_to_form": ["Sn159–Ge12", "H160–Si11"], "bonds_to_break": ["Sn159–H160"]}, "outcome": "One saddle was found on the path.", "values": [{"quantity": "barrier", "definition": "The energy of the saddle less that of the adsorbed complex. The path itself starts 0.04 eV above the latter, and no barrier between those two was calculated. In RPBE, another of the path's saddles or minima gives a larger value, which is the one given.", "eV": {"r²SCAN+rVV10": 0.05, "CCSD(T) on a cluster": 0.13, "HSE06-D3(BJ)": 0.11, "rev-vdW-DF2": 0.1, "RPBE": 0.06, "ωB97M-V": 0.14}, "agreement": "The slab's 4 methods with dispersion span 0.09 eV.", "zero_point_term_to_add_eV": {"r²SCAN+rVV10": -0.01}}, {"quantity": "saddle's energy from the gas", "definition": "The energy of the saddle less that of the reactants apart. It's negative where the saddle lies below the gas's level.", "eV": {"r²SCAN+rVV10": -0.6, "CCSD(T) on a cluster": -0.55, "HSE06-D3(BJ)": -0.7, "rev-vdW-DF2": -0.48, "RPBE": -0.07, "ωB97M-V": -0.59}, "agreement": "The slab's 4 methods with dispersion agree on the sign, and span 0.22 eV, or 37% of r²SCAN+rVV10's value. RPBE, without dispersion, has the same sign as r²SCAN+rVV10.", "zero_point_term_to_add_eV": {"r²SCAN+rVV10": 0.04}}, {"quantity": "reverse barrier", "definition": "The energy of the saddle less that of the path's end.", "eV": {"r²SCAN+rVV10": 1.91, "CCSD(T) on a cluster": 2.08, "HSE06-D3(BJ)": 1.92, "rev-vdW-DF2": 1.74, "RPBE": 1.71, "ωB97M-V": 2.03}, "agreement": "The slab's 4 methods with dispersion span 0.29 eV, or 15% of r²SCAN+rVV10's value.", "zero_point_term_to_add_eV": {"r²SCAN+rVV10": -0.04}}, {"quantity": "adsorption energy", "definition": "The energy of the adsorbed complex less that of the reactants apart. It's negative where the gas binds, before it reacts. Only places near the reacting sites were searched.", "eV": {"r²SCAN+rVV10": -0.65, "CCSD(T) on a cluster": -0.67, "HSE06-D3(BJ)": -0.81, "rev-vdW-DF2": -0.57, "RPBE": 0.07, "ωB97M-V": -0.72}, "agreement": "The slab's 4 methods with dispersion agree on the sign, and span 0.24 eV, or 37% of r²SCAN+rVV10's value. RPBE, without dispersion, has the opposite sign to r²SCAN+rVV10.", "zero_point_term_to_add_eV": {"r²SCAN+rVV10": 0.05}}, {"quantity": "reaction energy", "definition": "The energy of the path's end less that of the reactants apart. It's negative where the step releases energy. The product is the minimum in which this path ends, and may not be the lowest.", "eV": {"r²SCAN+rVV10": -2.5, "CCSD(T) on a cluster": -2.63, "HSE06-D3(BJ)": -2.62, "rev-vdW-DF2": -2.22, "RPBE": -1.78, "ωB97M-V": -2.62}, "agreement": "The slab's 4 methods with dispersion agree on the sign, and span 0.40 eV, or 16% of r²SCAN+rVV10's value. RPBE, without dispersion, has the same sign as r²SCAN+rVV10.", "zero_point_term_to_add_eV": {"r²SCAN+rVV10": 0.07}}], "rate_constants": {"about": "log₁₀ of rates in s⁻¹ over one saddle at one site, by harmonic transition-state theory. Each takes its method's energies, and r²SCAN+rVV10's quantum vibrations of the atoms that the zero-point terms cover, with those under 50 cm⁻¹ raised to that. The spread is that of the methods with dispersion. It isn't the whole error, since tunnelling, other paths, anharmonic motion and the other atoms' entropy are left out. None is given where a barrier is too low for the theory, or from a molecule that the method binds by under 3kT. They haven't been checked against measurements, and aren't rates of growth or etching.", "tables": [{"of": "From the gas over the saddle. It's for a free site and an ideal gas at 1 Torr, and holds while adsorbed molecules mostly desorb again. None is given where they would mostly fill the site.", "rates": [{"celsius": 600, "log10_per_second": {"r²SCAN+rVV10": null, "CCSD(T) on a cluster": null, "HSE06-D3(BJ)": null, "rev-vdW-DF2": 4.5, "RPBE": 2.2, "ωB97M-V": null}}, {"celsius": 800, "log10_per_second": {"r²SCAN+rVV10": null, "CCSD(T) on a cluster": null, "HSE06-D3(BJ)": null, "rev-vdW-DF2": 4.2, "RPBE": 2.3, "ωB97M-V": null}}, {"celsius": 1000, "log10_per_second": {"r²SCAN+rVV10": 4.4, "CCSD(T) on a cluster": 4.2, "HSE06-D3(BJ)": null, "rev-vdW-DF2": 4.0, "RPBE": 2.3, "ωB97M-V": 4.4}}]}, {"of": "From the adsorbed complex over the saddle. The molecule can desorb instead, so this doesn't rank gases by how readily they react. In RPBE another saddle or minimum gives a larger rise, so there the step is probably slower.", "rates": [{"celsius": 400, "log10_per_second": {"r²SCAN+rVV10": 11.9, "CCSD(T) on a cluster": 11.4, "HSE06-D3(BJ)": 11.5, "rev-vdW-DF2": 11.6, "RPBE": null, "ωB97M-V": 11.3}, "spread_in_decades": 0.6}, {"celsius": 600, "log10_per_second": {"r²SCAN+rVV10": 12.0, "CCSD(T) on a cluster": 11.6, "HSE06-D3(BJ)": 11.7, "rev-vdW-DF2": 11.8, "RPBE": null, "ωB97M-V": 11.5}, "spread_in_decades": 0.5}, {"celsius": 800, "log10_per_second": {"r²SCAN+rVV10": 12.1, "CCSD(T) on a cluster": 11.7, "HSE06-D3(BJ)": 11.8, "rev-vdW-DF2": 11.9, "RPBE": null, "ωB97M-V": 11.7}, "spread_in_decades": 0.4}, {"celsius": 1000, "log10_per_second": {"r²SCAN+rVV10": 12.1, "CCSD(T) on a cluster": 11.8, "HSE06-D3(BJ)": 11.9, "rev-vdW-DF2": 11.9, "RPBE": null, "ωB97M-V": 11.8}, "spread_in_decades": 0.3}]}, {"of": "Backwards from the path's end over the saddle.", "rates": [{"celsius": 400, "log10_per_second": {"r²SCAN+rVV10": -1.5, "CCSD(T) on a cluster": -2.8, "HSE06-D3(BJ)": -1.6, "rev-vdW-DF2": -0.3, "RPBE": -0.1, "ωB97M-V": -2.5}, "spread_in_decades": 2.5}, {"celsius": 600, "log10_per_second": {"r²SCAN+rVV10": 1.7, "CCSD(T) on a cluster": 0.7, "HSE06-D3(BJ)": 1.6, "rev-vdW-DF2": 2.7, "RPBE": 2.8, "ωB97M-V": 1.0}, "spread_in_decades": 2.0}, {"celsius": 800, "log10_per_second": {"r²SCAN+rVV10": 3.7, "CCSD(T) on a cluster": 2.9, "HSE06-D3(BJ)": 3.7, "rev-vdW-DF2": 4.5, "RPBE": 4.7, "ωB97M-V": 3.1}, "spread_in_decades": 1.6}, {"celsius": 1000, "log10_per_second": {"r²SCAN+rVV10": 5.1, "CCSD(T) on a cluster": 4.4, "HSE06-D3(BJ)": 5.1, "rev-vdW-DF2": 5.8, "RPBE": 5.9, "ωB97M-V": 4.6}, "spread_in_decades": 1.4}]}]}, "notes": ["HSE06-D3(BJ)'s values are less sure, since the program warned of the surface before the step (dispersion reference change)."], "states": {"about": "All of these are r²SCAN+rVV10's, unless a key names another method. An atom's number is its place in the cell, and a bonded neighbour is any atom within about 1.3 times the sum of the covalent radii, which at a saddle can be a mere contact. Energies count from the surface before the step, with any arriving gas far away. An imaginary wavenumber is from DFT's curvature along a direction that the optimiser's model gave, so its size is a lower limit. Stiff vibrations are the harmonic ones above 1300 cm⁻¹, of the atoms around the reacting bonds alone. Bader's charges are left out where their basins were doubtful, and on a slab with covalent bonds between like atoms, where their signs can mislead. Löwdin's are on another scale, and are too positive by the electrons that their orbitals miss, as their mean shows. A slab's gap and edges are those of the whole thin slab at its k-points, surface states and underside included, so they aren't the material's own. Those points omit Γ, so they can overstate even the slab's gap, and serve only to compare states. Where a molecule has no bound empty level, its LUMO is a state of its box. The dipole is the whole cell's, and is positive where its positive end is on top.", "in_order": [{"state": "the surface before the step", "is": "a minimum", "bonded_neighbours_Å": {"Si11": "Si23 2.33, Si27 2.33, Ge12 2.40", "Ge12": "Si11 2.40, Si24 2.46, Si28 2.46"}, "loewdin_charges_e": {"Si11": 0.26, "Ge12": -0.19, "mean of all atoms": 0.04}, "gap_eV": {"r²SCAN+rVV10": 1.22, "HSE06-D3(BJ)": 1.63}, "band_edges_from_the_vacuum_eV": {"r²SCAN+rVV10": {"highest_filled": -5.27, "lowest_empty": -4.05}, "HSE06-D3(BJ)": {"highest_filled": -5.46, "lowest_empty": -3.83}}, "dipole_e_Å": 0.15}, {"state": "the arriving gas", "is": "a molecule of SnH₄", "lengths_Å": {"Sn159–H160": 1.7}, "stiff_vibrations_per_cm": [1944, 1950, 1950, 1950], "bonded_neighbours_Å": {"Sn159": "H160 1.70, H162 1.70, H163 1.71, H161 1.71", "H160": "Sn159 1.70"}, "loewdin_charges_e": {"Sn159": 0.6, "H160": -0.1, "mean of all atoms": 0.04}, "homo_lumo_gap_eV": {"r²SCAN+rVV10": 7.91, "HSE06-D3(BJ)": 8.1}}, {"state": "the adsorbed complex", "is": "a minimum off the path, the lowest that was found with the gas whole, which may lie at another site", "energy_eV": -0.65, "lengths_Å": {"Sn159–H160": 1.7, "H162–Si11": 1.69, "Sn159–Si11": 3.14}, "stiff_vibrations_per_cm": [1502, 1932, 1964, 1985], "bonded_neighbours_Å": {"Si11": "H162 1.69, Si27 2.36, Si23 2.36, Ge12 2.48, Sn159 3.14", "Sn159": "H161 1.69, H163 1.70, H160 1.70, H162 1.85, Si11 3.14", "H160": "Sn159 1.70", "H162": "Si11 1.69, Sn159 1.85"}, "loewdin_charges_e": {"Si11": 0.2, "Sn159": 0.76, "H160": -0.06, "H162": -0.08, "mean of all atoms": 0.04}, "gap_eV": {"r²SCAN+rVV10": 1.69, "HSE06-D3(BJ)": 2.1}, "dipole_e_Å": 0.51, "other_bonds_since_the_reactants": "Si11–Sn159 and Si11–H162 formed"}, {"state": "the path's start", "is": "a minimum", "energy_eV": -0.61, "lengths_Å": {"Sn159–Ge12": 3.63, "H160–Si11": 1.7, "Sn159–H160": 1.84}, "stiff_vibrations_per_cm": [1533, 1908, 1983, 2006], "bonded_neighbours_Å": {"Si11": "H160 1.70, Si27 2.35, Si23 2.35, Ge12 2.48, Sn159 3.12", "Ge12": "Si24 2.46, Si28 2.46, Si11 2.48", "Sn159": "H163 1.69, H162 1.69, H161 1.71, H160 1.84, Si11 3.12", "H160": "Si11 1.70, Sn159 1.84"}, "loewdin_charges_e": {"Si11": 0.2, "Ge12": -0.28, "Sn159": 0.77, "H160": -0.09, "mean of all atoms": 0.04}, "gap_eV": {"r²SCAN+rVV10": 1.69, "HSE06-D3(BJ)": 2.11}, "dipole_e_Å": 0.7, "other_bonds_since_the_reactants": "Si11–Sn159 formed"}, {"state": "the saddle", "is": "a saddle", "energy_eV": -0.6, "lengths_Å": {"Sn159–Ge12": 3.28, "H160–Si11": 1.62, "Sn159–H160": 1.93}, "angles_deg": {"H160–Sn159–Ge12": 76, "Sn159–H160–Si11": 115}, "imaginary_wavenumber_per_cm": 43, "stiff_vibrations_per_cm": [1591, 1875, 1950, 1986], "bonded_neighbours_Å": {"Si11": "H160 1.62, Si27 2.35, Si23 2.35, Ge12 2.50, Sn159 3.00", "Ge12": "Si24 2.45, Si28 2.45, Si11 2.50, Sn159 3.28", "Sn159": "H162 1.70, H163 1.70, H161 1.72, H160 1.93, Si11 3.00, Ge12 3.28", "H160": "Si11 1.62, Sn159 1.93"}, "loewdin_charges_e": {"Si11": 0.18, "Ge12": -0.28, "Sn159": 0.77, "H160": -0.07, "mean of all atoms": 0.04}, "gap_eV": {"r²SCAN+rVV10": 1.77, "HSE06-D3(BJ)": 2.17}, "dipole_e_Å": 0.6}, {"state": "the path's end", "is": "a minimum", "energy_eV": -2.5, "lengths_Å": {"Sn159–Ge12": 2.61, "H160–Si11": 1.49, "Sn159–H160": 4.25}, "stiff_vibrations_per_cm": [1900, 1912, 1919, 2156], "bonded_neighbours_Å": {"Si11": "H160 1.49, Si23 2.36, Si27 2.36, Ge12 2.45", "Ge12": "Si28 2.40, Si24 2.40, Si11 2.45, Sn159 2.61", "Sn159": "H161 1.71, H162 1.71, H163 1.71, Ge12 2.61", "H160": "Si11 1.49"}, "loewdin_charges_e": {"Si11": 0.19, "Ge12": -0.15, "Sn159": 0.5, "H160": -0.05, "mean of all atoms": 0.04}, "gap_eV": {"r²SCAN+rVV10": 1.98, "HSE06-D3(BJ)": 2.43}, "dipole_e_Å": 0.21}]}, "structures": {"about": "Positions in Å of the reacting groups and the atoms that hold them, with the vacuum along +z. The slab is periodic in its plane, so two bonded atoms may be printed a cell apart. The minima and saddles are r²SCAN+rVV10's.", "the path's start": "Si11 8.62 7.69 14.74; Ge12 11.02 7.69 15.38; Si23 7.80 5.73 13.73; Si24 11.42 5.83 13.81; Si27 7.80 9.64 13.73; Si28 11.42 9.54 13.81; Sn159 8.35 7.83 17.84; H160 7.66 7.67 16.14; H161 6.83 7.93 18.62; H162 9.18 6.39 18.17; H163 9.22 9.28 17.91", "the saddle": "Si11 8.58 7.69 14.76; Ge12 11.01 7.68 15.33; Si23 7.80 5.72 13.73; Si24 11.41 5.82 13.80; Si27 7.80 9.65 13.73; Si28 11.41 9.55 13.80; Sn159 8.80 7.88 17.75; H160 7.74 7.66 16.15; H161 7.27 7.97 18.54; H162 9.58 6.44 18.19; H163 9.59 9.38 17.86", "the path's end": "Si11 8.38 7.69 15.00; Ge12 10.84 7.69 15.03; Si23 7.80 5.76 13.77; Si24 11.43 5.75 13.76; Si27 7.80 9.61 13.77; Si28 11.42 9.63 13.74; Sn159 11.98 7.82 17.37; H160 7.84 7.69 16.39; H161 10.86 8.20 18.61; H162 12.74 6.33 17.75; H163 13.17 9.04 17.30"}, "run_times": ["relaxations with the learned potential PET-MAD and D3(BJ) (158 atoms): 25 s on 8 vCPUs (Intel Xeon).", "r²SCAN+rVV10 relaxation in our DFT code, with the learned potential PET-MAD choosing the steps, 5 runs (158 to 163 atoms): 40 to 161 s each on 16 vCPUs (AMD EPYC).", "r²SCAN+rVV10 single point in our DFT code, with a search for lower electronic states, 8 runs (158 to 163 atoms): 94 to 288 s each on 16 vCPUs (AMD EPYC).", "search for the step's paths with the learned potential PET-MAD and D3(BJ) (163 atoms): 1,832 s on 16 vCPUs (AMD EPYC).", "r²SCAN+rVV10 relaxation of a molecule in our DFT code, with the learned potential PET-MAD choosing the steps (5 atoms): 16 s on 8 vCPUs (AMD EPYC).", "r²SCAN+rVV10 single point of a molecule in our DFT code, with a search for lower electronic states (5 atoms): 17 s on 8 vCPUs (AMD EPYC).", "r²SCAN+rVV10 search for saddles and their ends in our DFT code, with the learned potential PET-MAD choosing the steps (163 atoms): 622 s on 16 vCPUs (AMD EPYC).", "rev-vdW-DF2 single point of a molecule in our DFT code, with a search for lower electronic states (5 atoms): 12 s on 8 vCPUs (AMD EPYC).", "RPBE single point of a molecule in our DFT code, with a search for lower electronic states (5 atoms): 8 s on 8 vCPUs (AMD EPYC).", "HSE06-D3(BJ) single point of a molecule in our DFT code, with a search for lower electronic states (5 atoms): 15 s on 8 vCPUs (AMD EPYC).", "ωB97M-V single point of a molecule in our DFT code, with a search for lower electronic states (5 atoms): 65 s on 8 vCPUs (AMD EPYC).", "rev-vdW-DF2 single point in our DFT code, with a search for lower electronic states (158 atoms): 65 s on 16 vCPUs (AMD EPYC).", "RPBE single point in our DFT code, with a search for lower electronic states (158 atoms): 49 s on 16 vCPUs (AMD EPYC).", "HSE06-D3(BJ) single point in our DFT code, with a search for lower electronic states (158 atoms): 29 s on one H200.", "ωB97M-V single point in our DFT code, with a search for lower electronic states (158 atoms): 64 s on one H200.", "rev-vdW-DF2 single points on 4 structures in our DFT code, with a search for lower electronic states (163 atoms): 306 s on 16 vCPUs (AMD EPYC).", "RPBE single points on 4 structures in our DFT code, with a search for lower electronic states (163 atoms): 441 s on 16 vCPUs (Intel Xeon).", "HSE06-D3(BJ) single points on 4 structures in our DFT code, with a search for lower electronic states (163 atoms): 110 s on one H100.", "ωB97M-V single points on 4 structures in our DFT code, with a search for lower electronic states (163 atoms): 334 s on one H100.", "r²SCAN+rVV10 force constants by finite differences in our DFT code, 5 runs (158 to 163 atoms): 332 to 1,003 s each on 16 vCPUs (AMD EPYC).", "r²SCAN+rVV10 force constants by finite differences in our DFT code (5 atoms): 55 s on 8 vCPUs (AMD EPYC).", "single points of a molecule or a capped cluster in HSE06-D3(BJ), ωB97M-V, r²SCAN+rVV10, in a triple-zeta basis, in our DFT code, 6 runs (5 to 26 atoms): 6 to 70 s each on 8 vCPUs (AMD EPYC).", "CCSD(T) of a molecule or a capped cluster in a triple-zeta basis, with MP2 in a quadruple-zeta one, in our DFT code, 5 runs (21 to 26 atoms): 57 to 256 s each on 32 vCPUs (AMD EPYC, Intel Xeon).", "CCSD(T) of a molecule or a capped cluster in a triple-zeta basis, with MP2 in a quadruple-zeta one, in our DFT code (5 atoms): 9 s on 8 vCPUs (AMD EPYC)."]}